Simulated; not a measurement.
{"formula": "NbVO4", "space_group": "P2_1/c", "property": "magnetocrystalline anisotropy and orbital moments", "method": {"name": "r²SCAN with spin–orbit coupling, in the projected form, by second variation, without the spins' canting", "program": "dft", "known_error": "Our tests hardly cover such a crystal, and so don't give its error. r²SCAN has no unique form for spins that can tilt. On 60 random magnets with small cells, in the DFT code but with older PAW data and coarser k-meshes, the spin–orbit part in its multicollinear form, which we trust less, differed from the projected form's by a median of 21%, and had the other sign for 6."}, "notes": ["Spin–orbit coupling is added to the collinear state by second variation. In r²SCAN the spin moments within atomic spheres are V ±1.50 μB. This calculation leaves out the U, so its moments and gap differ from the ground state's. Without spin–orbit coupling, and on a rough k-mesh, the gap is about 0.5 eV.", "The anisotropy is for 0 K, and includes the dipolar energy. We haven't tested the orbital moments against measurements.", "The remaining notes are on the crystal's structure and ground state.", "In our tests on oxides, the gap in r²SCAN with a U missed measured ones by 0.5 eV on average, and was about as often too wide as too narrow.", "r²SCAN+U can choose the wrong magnetic order, or give one to a crystal that really has none."], "caution": "Some of these results are doubtful; see the notes after them.", "values": {"anisotropy_constant_MJ_per_m3": 0.11, "anisotropy_energy_meV_per_magnetic_atom": 0.047, "easy_axis": "[0.49 0 1]", "hard_axis": "[1 0 −0.10]", "direction_is_clear_of_the_known_error": false, "orbital_moments_μB": {"spins along [0.49 0 1]": {"V": -0.032}, "spins along b": {"V": -0.028}}}, "structure": {"cell": {"a": 5.602, "b": 4.691, "c": 5.581, "beta": 114.42}, "sites": [["Nb", "2a", 0, 0, 0], ["V", "2d", 0.5, 0, 0.5], ["O", "4e", 0.1454, 0.203, 0.3412], ["O", "4e", 0.342, 0.6974, 0.6444]], "relaxed_in": "r²SCAN+U (U = 1 eV on V)", "starting_structure": "a calculated one from the Alexandria database"}, "ground_state": {"method": "r²SCAN+U", "program": "dft", "energy_above_hull_meV_per_atom": 15, "magnetic_order": "antiferromagnetic"}, "notes_on_the_results": {"notes": ["In the calculated order, spins are parallel out to 5.58 Å, and opposed in all of the V–V pairs at 5.60 Å and in all at 5.63 Å. The real crystal's pattern can be another.", "These values may be far off, even in sign, since it is an insulator whose V has 2 of one spin's d orbitals, and none of the other's, over 80% full.", "The easiest direction comes out as [0.49 0 1]. Spins along b cost 0.047 meV per magnetic atom more, and along [1 0 −0.10], the hardest, 0.059. The barrier between the first two is K = 0.114 MJ/m³. K is less than semilocal functionals usually miss by in an insulator, so which direction is easier isn't settled.", "In meV per magnetic atom, the energy along b less that along [0.49 0 1] is made of +0.052 from spin–orbit coupling in second variation and −0.005 from the dipolar fields between the atoms (without a sample's shape). Half the change in each element's spin–orbit energy is Nb +0.001, V +0.049, O +0.002. That splits what two elements cause together equally between them, and would add up to the first part if second order were exact.", "Orbital moments are means over a site's atoms, projected on orthogonalised (Löwdin) atomic orbitals, in second variation, and positive where parallel to the atom's spin.", "The dipolar part is summed over the spin density of the run without spin–orbit coupling. It leaves out each atom's field on itself, taking an atom to be all the points that lie nearest to it.", "In its projected form, r²SCAN sees the spin density only along the direction that is being tested, so a tilt of the spins away from that direction has no exchange field. Symmetry lets the spins cant when they lie along some of these directions. The projected form leaves out the energy of that canting, which can exceed the whole anisotropy, and reverse its sign. Second variation in the multicollinear form, which includes canting but can also give an ion a false anisotropy, above all one of spin ½, would make the whole energy along b less that along [0.49 0 1] +0.006 meV per magnetic atom, in place of +0.047, and [0.92 0 1] the easiest direction.", "The finest k-mesh has 512 points, with a smearing of 0.05 eV. The directions are compared by their free energies at that smearing. The PAW data and the cutoff, of 594 eV, are the defaults of the DFT code.", "The remaining notes are on the crystal's structure and ground state.", "The crystal lies 15 meV per atom above another structure of this formula, one from OQMD in space group C2/m."]}, "run_times": {"this_property": ["r²SCAN single point (24 atoms, 64 k-points, spin-polarised): 36 s on 8 vCPUs (Intel Xeon).", "NumPy and SciPy, dipolar sum over the spin density: 11 s on 8 vCPUs (Intel Xeon).", "r²SCAN single point with force-theorem magnetic anisotropy, continued from the converged state, 3 runs (24 atoms, 64 k-points, spin-polarised): from 66 s to 4.3 min (512-point k-mesh for the non-self-consistent bands) on 8 vCPUs (Intel Xeon), summing to 9.4 min.", "Together these used 82 vCPU-minutes."]}}